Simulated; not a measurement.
{"formula": "Li2SnS3", "space_group": "C2/c", "property": "electronic permittivity and Born charges", "method": {"name": "HSE06 perturbation theory, with the ions held, on the structure from r²SCAN", "program": "dft", "known_error": "In our tests of HSE06 on 19 crystals without moments, the electronic permittivity was typically 2% from the measured one, and at worst 35% too low."}, "notes": ["The indices and the reflectance, at normal incidence, hold well below the gap and above the vibrations, and the polarisability is by Clausius and Mossotti's relation. A single permittivity is a mean over directions, and the single index and the reflectance follow from the mean electronic permittivity. The principal indices are listed lowest first, and the birefringence is their spread.", "Tensors have x along a and y in the plane of a and b, and a Born tensor is that of the atom at its site's listed position, with a row for each direction of the field. An element's sites are numbered in the structure's order.", "The structure's stability wasn't tested in HSE06.", "The values leave out spin–orbit coupling.", "The remaining notes are on the crystal's structure and ground state.", "The crystal lies 8 meV per atom above another structure of this formula, one built by analogy with a form of Li₂SnSe₃, in space group Cc.", "A real form can lie above another if it is made at high pressure or temperature. DFT can also misrank two forms, as r²SCAN puts rutile above anatase, and hcp Co above bcc.", "The gap in r²SCAN is typically 20 to 30% too narrow, by our tests."], "values": {"electronic_permittivity": 5.9, "refractive_index": 2.43, "principal_refractive_indices": [2.308, 2.486, 2.487], "birefringence": 0.18, "reflectance_below_the_gap": 0.174, "electronic_polarisability_Å3_per_formula_unit": 16.2, "electronic_permittivity_tensor": [[6.19, 0, -0.01], [0, 6.18, 0], [-0.01, 0, 5.33]], "born_charges_e": [{"site": "Li1", "mean": 1.45, "tensor": [[1.4, 0.21, 0.06], [0.21, 1.16, -0.11], [0.02, -0.04, 1.8]]}, {"site": "Li2", "mean": 1.14, "tensor": [[1.39, 0, 0], [0, 1.39, 0], [0, 0, 0.65]]}, {"site": "Li3", "mean": 1.45, "tensor": [[1.22, 0.11, -0.03], [0.11, 1.35, -0.05], [-0.01, -0.02, 1.79]]}, {"site": "Sn1", "mean": 4.12, "tensor": [[4.73, 0, -0.02], [0, 4.74, 0], [0, 0, 2.89]]}, {"site": "Sn2", "mean": 4.12, "tensor": [[4.73, 0, 0.01], [0, 4.74, 0], [-0.02, 0, 2.89]]}, {"site": "S1", "mean": -2.29, "tensor": [[-1.99, 0.05, 0.22], [-0.01, -2.9, -0.01], [0.37, 0, -1.97]]}, {"site": "S2", "mean": -2.3, "tensor": [[-2.7, -0.4, -0.12], [-0.4, -2.23, 0.2], [-0.18, 0.3, -1.97]]}, {"site": "S3", "mean": -2.28, "tensor": [[-2.66, -0.37, -0.09], [-0.43, -2.23, 0.18], [-0.18, 0.31, -1.96]]}]}, "structure": {"cell": {"a": 6.42, "b": 11.128, "c": 12.447, "beta": 99.88}, "sites": [["Li", "4c", 0.25, 0.25, 0], ["Li", "4e", 0, 0.5827, 0.25], ["Li", "8f", 0.2432, 0.0852, 0.5], ["Sn", "4e", 0, 0.2501, 0.25], ["Sn", "4e", 0, 0.9165, 0.25], ["S", "8f", 0.1119, 0.0828, 0.1306], ["S", "8f", 0.1346, 0.4079, 0.1287], ["S", "8f", 0.1351, 0.2424, 0.6305]], "relaxed_in": "r²SCAN", "starting_structure": "a measured one from the Crystallography Open Database"}, "ground_state": {"method": "r²SCAN", "program": "dft", "energy_above_hull_meV_per_atom": 8, "magnetic_order": "none"}, "run_times": {"this_property": ["HSE06 single point (24 atoms, 12 k-points): 17 s on 16 vCPUs (AMD EPYC).", "HSE06 DFPT permittivity and Born charges with their ground state (24 atoms, 12 k-points, further k-points of its own for the field's response): 4.2 min on 32 vCPUs (AMD EPYC).", "Together these used 2.3 vCPU-hours."]}}